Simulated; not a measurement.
{"material": "amorphous Ge₃₀Ga₂₅Sn₂₅W₂₀ oxide", "nominal_atomic_percent": {"Ga": 8.13, "Ge": 9.76, "O": 67.48, "Sn": 8.13, "W": 6.5}, "how_its_cells_were_made": "The learned potential PET-MAD-S 1.6 cooled 6 melts of about 99 atoms (starting temperature 3400 to 3900 K) at 75 to 85 K/ps, with its pressure corrected to DFT's, to 45% of their starting temperature, and then to 300 K in a few ps. VASP, in r²SCAN+rVV10 without spin, then relaxed each glass's atoms and volume at 0 K. Springs kept the hot anions from pairing. So fast a quench leaves more disorder than a real glass has, and the composition may really crystallise or unmix.", "cell": "Number 6 of 6. One cell's values scatter about the glass's.", "atoms_in_the_cell": {"Ga": 8, "Ge": 9, "O": 67, "Sn": 8, "W": 7}, "structure": {"method": "A learned potential's quench, last relaxed in r²SCAN+rVV10 by our DFT code.", "cubic_cell_side_angstrom": 11.501, "positions_angstrom": {"Ga": [[6.35, 9.34, 11.2], [0.41, 1.09, 2.72], [1.83, 10.58, 11.29], [1.99, 3.73, 2.47], [8.11, 3.64, 6.38], [2.62, 1.35, 7.95], [3.82, 9.26, 1.6], [2.61, 3.05, 5.68]], "Ge": [[0.12, 1.12, 6.01], [0.51, 6.7, 1.98], [0.55, 7.58, 4.66], [10.64, 10.34, 4.42], [8.51, 8.67, 4.0], [8.06, 5.47, 2.88], [6.71, 3.7, 9.28], [9.03, 7.77, 1.05], [4.64, 11.29, 9.93]], "O": [[11.17, 10.95, 5.96], [10.57, 1.54, 1.51], [2.69, 6.7, 5.17], [10.45, 1.92, 7.02], [1.48, 4.36, 9.05], [0.56, 9.89, 10.21], [6.29, 2.77, 10.72], [1.94, 1.24, 6.13], [9.75, 4.51, 5.93], [10.17, 8.68, 0.01], [3.4, 10.03, 10.3], [0.1, 6.0, 3.94], [0.78, 7.23, 0.16], [6.61, 4.51, 2.85], [3.15, 5.84, 7.52], [7.12, 5.19, 6.24], [0.87, 3.76, 6.39], [4.0, 8.69, 3.4], [10.2, 4.46, 8.69], [7.61, 5.18, 9.7], [1.38, 8.8, 5.65], [1.99, 1.87, 2.0], [5.53, 9.65, 1.23], [5.5, 5.25, 0.38], [3.26, 3.08, 7.47], [7.55, 2.93, 7.98], [5.49, 7.84, 10.29], [3.41, 7.73, 0.47], [5.5, 6.8, 4.99], [1.64, 0.93, 11.14], [4.34, 0.81, 11.47], [7.97, 6.21, 1.19], [6.23, 10.69, 9.99], [1.69, 5.4, 1.57], [7.81, 8.15, 11.17], [3.48, 3.64, 1.2], [2.03, 3.97, 4.24], [7.31, 8.66, 5.29], [8.32, 3.16, 0.96], [3.18, 2.95, 10.26], [4.14, 0.6, 8.52], [0.09, 3.67, 2.62], [4.39, 2.86, 4.93], [10.47, 7.32, 9.12], [10.46, 8.52, 4.46], [0.19, 10.86, 3.15], [10.28, 6.71, 1.8], [4.07, 5.9, 2.7], [5.12, 4.34, 8.82], [1.56, 7.67, 9.19], [5.72, 2.05, 2.34], [8.92, 10.44, 4.21], [8.36, 8.82, 2.25], [8.24, 6.75, 4.05], [11.4, 1.92, 4.41], [5.66, 0.44, 4.59], [0.34, 6.67, 6.53], [1.03, 1.53, 8.74], [1.28, 7.92, 2.98], [8.85, 7.19, 6.89], [6.22, 7.41, 7.63], [7.39, 2.6, 5.02], [10.79, 4.02, 0.07], [2.4, 10.34, 1.44], [3.37, 5.83, 10.21], [9.39, 4.31, 3.03], [3.67, 8.46, 7.92]], "Sn": [[3.53, 5.73, 0.72], [2.08, 7.63, 7.11], [10.25, 5.99, 7.5], [6.35, 3.48, 1.1], [6.78, 6.44, 10.89], [11.33, 4.11, 4.64], [3.54, 7.96, 9.84], [0.05, 3.15, 8.19]], "W": [[5.84, 2.08, 4.21], [11.49, 8.15, 10.34], [2.99, 1.96, 0.2], [3.25, 4.56, 8.71], [10.07, 3.29, 1.44], [4.03, 7.05, 4.06], [7.13, 7.02, 6.25]]}}, "density": {"method": "The volume that VASP's r²SCAN+rVV10 gave after the learned potential's quench.", "known_error": "It was 4% from the measured density (root mean square) in 45 oxide glasses and dense films.", "g_per_cm3": 4.93}, "thermal_conductivity": {"method": "Calculated by the harmonic theory of Allen and Feldman, in r²SCAN+rVV10 without spin, by our plane-wave PAW DFT code. That relaxed the cell's atoms again at its volume, to 0.003 eV/Å, and found its force constants by perturbation theory, at 500 eV and Γ. They were interpolated to 4×4×4 wavevectors, with the long-ranged forces of the Born charges. A mode's diffusivity sums its couplings to the others by the heat flux, and we gave that sum's delta function a Gaussian's standard deviation of 1.1 meV, which is four spacings of the lower half of the modes. The modes have Bose–Einstein statistics, and the structure is frozen at every temperature. Anharmonicity, the long free paths of sound waves, any electrons' heat and a film's interfaces are left out.", "known_error": "It usually reads low, and it failed its check on films. For about 55 bulk oxide glasses at room temperature, it gave a median 0.8 of the measured value, and 0.65 to 1.1 for eight in ten. About a quarter of those were measured as diffusivities, which we multiplied by our own heat capacities. For 19 oxide and nitride films the median was 0.8 too, but that range was 0.5 to 1.6, and it predicted the changes between one laboratory's films no better than assuming none. In–Zn and In–Ga–Zn oxides read 0.45 to 0.75, and no oxide of Hf or Zr could be checked. Other temperatures are nearly unchecked, and the cold values can be much lower still, as Si₃N₄'s was at 100 K.", "at_300_k_w_per_m_k": 0.477, "along_x_y_and_z_at_300_k_w_per_m_k": [0.527, 0.391, 0.514], "by_temperature_w_per_m_k": {"100 K": 0.277, "150 K": 0.356, "200 K": 0.41, "250 K": 0.448, "300 K": 0.477, "400 K": 0.515, "500 K": 0.538, "600 K": 0.552}}, "dielectric_response": {"method": "Perturbation theory in r²SCAN+rVV10 by our DFT code, on a shifted 2×2×2 mesh, with the ions' part from the harmonic modes at Γ. One soft mode can dominate that part in a cell.", "known_error": "These weren't themselves checked against measurements. In 356 oxide cells both constants were a median 2% above those of a method in VASP, whose static constant erred by about 25% against measured oxides. That one was 1.6 to 1.8 times too high for five of nine films with much La or Zr, and only 0.4 to 0.6 of the four highest measured constants, those of Nb₂O₅, SrTa₂O₆, LaLuO₃ and a bismuth borate.", "electronic_dielectric_constant": 3.2, "static_dielectric_constant": 8.59, "mean_born_charges_e": {"Ga": 2.92, "Ge": 3.48, "O": -1.8, "Sn": 3.94, "W": 4.91}}, "run_times": ["r²SCAN+rVV10 relaxation, perturbation theory with a field and Allen–Feldman sums in our DFT code (99 atoms): 628 s on 16 vCPUs (AMD EPYC)."]}